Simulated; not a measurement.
{"formula": "Ba2MnTe3", "space_group": "Pnma", "property": "dielectric response", "method": {"name": "r²SCAN+rVV10 finite displacements for the vibrations and the Born charges, by forces and Berry phases, and HSE06 perturbation theory for the electronic permittivity, at 0 K, in its magnetic order and averaged over that order's domains", "program": "dft", "known_error": "In our tests of this method on magnetic insulators in which HSE06 gave a value, most of them with a U, the electronic permittivity was typically 5% from the measured one (12 crystals, whose mean errors reached 10%), and the static one typically 7% (15, many measured at room temperature, whose mean errors reached 21%)."}, "notes": ["The indices and the reflectance, at normal incidence, hold well below the gap and above the vibrations, and the polarisability is by Clausius and Mossotti's relation. A single permittivity is a mean over directions, and the single index and the reflectance follow from the mean electronic permittivity. The principal indices are listed lowest first, and the birefringence is their spread.", "Tensors have x along a and y in the plane of a and b, and a Born tensor is that of the atom at its site's listed position, with a row for each direction of the field. An element's sites are numbered in the structure's order.", "The listed frequencies are harmonic, at Γ and transverse, with each degenerate set given once. Stability away from Γ wasn't calculated.", "The values leave out spin–orbit coupling.", "The remaining notes are on the crystal's structure and ground state.", "Without a U, the gap in r²SCAN+rVV10 of a compound with moments on an open d shell can be several times too narrow.", "With spin–orbit coupling a gap in r²SCAN+rVV10 is usually too narrow, so it needn't be nearer the real one than the gap without.", "r²SCAN+rVV10 can choose the wrong magnetic order, or give one to a crystal that really has none."], "caution": "Some of these results are doubtful; see the notes after them.", "structure": {"cell": {"a": 9.706, "b": 4.737, "c": 18.956}, "sites": [["Ba", "4c", 0.0805, 0.25, 0.2121], ["Ba", "4c", 0.2481, 0.25, 0.9583], ["Mn", "4c", 0.1309, 0.25, 0.6354], ["Te", "4c", -0.0001, 0.25, 0.3993], ["Te", "4c", 0.186, 0.25, 0.7757], ["Te", "4c", 0.3802, 0.25, 0.5714]], "relaxed_in": "r²SCAN+rVV10", "starting_structure": "a measured one from the Crystallography Open Database"}, "values": {"static_permittivity": 11.3, "electronic_permittivity": 6.07, "ionic_permittivity": 5.23, "refractive_index": 2.46, "principal_refractive_indices": [2.454, 2.467, 2.474], "birefringence": 0.02, "reflectance_below_the_gap": 0.179, "electronic_polarisability_Å3_per_formula_unit": 32.7, "static_permittivity_tensor": [[11.5, 0, 0], [0, 11.0, 0], [0, 0, 11.4]], "electronic_permittivity_tensor": [[6.02, 0, 0], [0, 6.12, 0], [0, 0, 6.08]], "born_charges_e": [{"site": "Ba1", "mean": 2.5, "tensor": [[2.51, 0, -0.43], [0, 2.84, 0], [-0.57, 0, 2.17]]}, {"site": "Ba2", "mean": 2.74, "tensor": [[2.82, 0, -0.08], [0, 2.27, 0], [-0.1, 0, 3.13]]}, {"site": "Mn", "mean": 1.75, "tensor": [[1.45, 0, -0.12], [0, 2.14, 0], [-0.1, 0, 1.65]]}, {"site": "Te1", "mean": -2.33, "tensor": [[-2.02, 0, -0.17], [0, -3.08, 0], [-0.14, 0, -1.89]]}, {"site": "Te2", "mean": -2.34, "tensor": [[-2.2, 0, 0.04], [0, -2.12, 0], [-0.08, 0, -2.7]]}, {"site": "Te3", "mean": -2.32, "tensor": [[-2.56, 0, 0.13], [0, -2.04, 0], [0.11, 0, -2.35]]}], "infrared_active_frequencies_cm-1": [32, 44, 50, 58, 62, 66, 69, 69, 76, 81, 81, 89, 92, 94, 95, 100, 105, 108, 112, 115, 117, 131, 170, 184, 184, 188, 191], "permittivity_that_each_adds": [0.0, 0.0, 0.01, 0.01, 0.04, 0.25, 0.04, 0.07, 0.03, 0.25, 0.4, 0.69, 0.06, 0.09, 0.04, 0.36, 1.06, 0.42, 0.6, 0.0, 0.0, 0.06, 0.39, 0.0, 0.06, 0.16, 0.13], "other_optical_frequencies_cm-1": [28, 30, 31, 44, 48, 48, 49, 53, 54, 58, 60, 61, 68, 68, 69, 78, 78, 80, 81, 82, 86, 87, 88, 90, 95, 97, 98, 100, 106, 106, 108, 109, 110, 118, 121, 170, 171, 171, 184, 192, 194, 200], "highest_polar_longitudinal_frequency_cm-1": 201}, "ground_state": {"method": "r²SCAN+rVV10", "program": "dft", "energy_above_hull_meV_per_atom": 0, "magnetic_order": "antiferromagnetic"}, "notes_on_the_results": {"notes": ["Perturbation theory here doesn't take r²SCAN with spin, so the electronic permittivity is HSE06's, on the same structure. The field's k-mesh was a little too coarse. So HSE06's response is corrected by half of the change that PBEsol+U shows from that mesh to a converged one, since HSE06's electronic permittivity changed by about that share in our tests. Uncorrected, the mean electronic permittivity is 5.96.", "Of the 5.23 that the ions add to the mean permittivity, 1.06 comes from the vibration at 105 cm⁻¹ (kinetic energy 54% Ba and 46% Te), 0.69 from that at 89 cm⁻¹ (57% Ba and 42% Te) and 0.60 from that at 112 cm⁻¹ (64% Te and 36% Ba). The lowest vibration that adds 0.1 or more is at 66 cm⁻¹ (81% Te and 14% Ba), and adds 0.25. The polar vibrations' mean frequency, weighted by what each adds and taken over inverse squares, is 98 cm⁻¹.", "The lowest optical vibration's kinetic energy is 49% Te and 47% Ba, and the highest one's 66% Mn and 31% Te.", "The structure's symmetry forbids piezoelectricity.", "A comparison in PBEsol, with a U of 3.9 eV on Mn, without dispersion forces, on the crystal relaxed again, gave no result. This cell's response would need more memory than we allow. That relaxation, and any run in PBEsol with phonons or Berry phases, count in this record's times, but not in its values.", "The remaining notes are on the crystal's structure and ground state.", "The ground state's band edges weren't searched for again with spin–orbit coupling, so its gap with that may be too wide."]}, "run_times": {"this_property": ["r²SCAN+rVV10 finite-difference Γ-point phonons with their ground state (48 atoms, 8 k-points, spin-polarised): 4.4 h on 16 vCPUs (AMD EPYC).", "r²SCAN+rVV10 single point with Berry-phase polarisation, 37 runs (48 atoms, 18 k-points, spin-polarised): 14 to 40 min each on 16 vCPUs (AMD EPYC), summing to 18 h.", "HSE06 single point (48 atoms, 4 k-points, spin-polarised): 3.5 min on 16 vCPUs (AMD EPYC).", "HSE06 DFPT permittivity and Born charges with their ground state (48 atoms, 4 k-points, spin-polarised): 8.3 h on 32 vCPUs (AMD EPYC).", "PBEsol+U single point, 2 runs (48 atoms, spin-polarised): 22 s (8 k-points) and 56 s (24 k-points) on 16 vCPUs (AMD EPYC).", "PBEsol+U single point with band energies, 4 runs (48 atoms, 24 k-points, spin-polarised): from 67 s (bands at 5 k-points) to 3.5 min (bands at 39 k-points) on 16 vCPUs (AMD EPYC), summing to 8.6 min.", "PBEsol+U DFPT permittivity and Born charges with their ground state (48 atoms, 4 k-points, spin-polarised): 27 min on 16 vCPUs (AMD EPYC).", "PBEsol+U DFPT permittivity and Born charges with their ground state (48 atoms, 16 k-points, spin-polarised): 3.1 h on 32 vCPUs (Intel Xeon).", "PBEsol+U relaxation, 2 runs (48 atoms, spin-polarised): 59 s (8 k-points, 6 steps) and 77 s (24 k-points, 2 steps) on 16 vCPUs (AMD EPYC).", "PBEsol+U DFPT Γ-point phonons, permittivity and Born charges with their ground state, out of memory (48 atoms, 18 k-points, spin-polarised): 8.0 min on 32 vCPUs (AMD EPYC).", "Together these used 741 vCPU-hours."]}}